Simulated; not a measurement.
{"formula": "MgMn2WO6", "space_group": "P2_1/c", "property": "lattice thermal conductivity", "of": {"temperature_K": 600}, "method": {"name": "the phonons' Boltzmann equation with three-phonon, four-phonon and isotope scattering but none by spins, and wave-like tunnelling between branches, on forces from r²SCAN+U", "program": "The DFT code, phono3py 4.13 and FourPhonon 1.3, with our own scripts for the force constants", "known_error": "In our tests near 300 K, some in PBEsol, crystals that were too anharmonic for this method or had imaginary modes came out at 0.3 to 4 times the measured value."}, "notes": ["The crystal is taken as perfectly ordered, and any mixing of its elements on one kind of site, as in a solid solution, would usually lower the conductivity, and greatly if their masses differ widely.", "The forces are those of the antiferromagnetic state that was calculated, at 0 K. Heat that the spins carry is left out, and so is their scattering of phonons. That scattering would lower the lattice's part, above all where the spins are disordered. In our test at 300 K, MnF₂, MnO and MnTe, and NiO and Fe₂O₃ with a U, came out at 0.7 to 1.4 times their measured conductivities, but Cr₂O₃ at 3.4 times.", "An element's sites are numbered in the order in which the structure lists them.", "Wavevectors q are in the reciprocal axes of the conventional cell.", "The values leave out spin–orbit coupling.", "The remaining notes are on the crystal's structure and ground state.", "In our tests on oxides of divalent Mn or Ni, the gap in r²SCAN with a U was mostly too narrow, by up to 1.8 eV.", "With spin–orbit coupling a gap in r²SCAN+U is usually too narrow, so it needn't be nearer the real one than the gap without.", "r²SCAN+U can choose the wrong magnetic order, or give one to a crystal that really has none."], "caution": "Some of these results are doubtful; see the notes after them.", "values": {"conductivity_W_per_m_K": null}, "structure": {"cell": {"a": 5.212, "b": 5.395, "c": 9.237, "beta": 124.37}, "sites": [["Mg", "2a", 0, 0, 0], ["Mn", "4e", 0.2578, 0.0499, 0.7472], ["W", "2d", 0.5, 0, 0.5], ["O", "4e", 0.1433, 0.0559, 0.2618], ["O", "4e", 0.2521, 0.6816, 0.0563], ["O", "4e", 0.3963, 0.2011, 0.0692]], "relaxed_in": "r²SCAN+U (U = 1.7 eV on Mn and 3 eV on W)", "starting_structure": "a calculated one from the Open Quantum Materials Database"}, "ground_state": {"method": "r²SCAN+U", "program": "dft", "energy_above_hull_meV_per_atom": 22, "magnetic_order": "antiferromagnetic"}, "notes_on_the_results": {"notes": ["The conductivity isn't settled, since at 600 K the calculated widths of its phonons are on average 9.7% of their frequencies, and we trust this perturbation theory only up to 8%. The fitted force constants give no imaginary phonon.", "The solution itself came to 1.60 W/(m K), as a mean over directions. That and the figures below may be far off, and count as no values. In our tests, crystals that were too anharmonic mostly came out at 0.4 to 0.9 times their measured conductivities, but CuI at 4 times. The force constants were fitted to the forces in 70 randomly displaced supercells, with Born charges found by perturbation theory with PBEsol+U, on the crystal as relaxed in that, with a U of 3.9 eV on Mn and 6.2 eV on W.", "By direction, the solution came to 1.54 W/(m K) along a, 1.51 along b and 1.73 along c.", "The heat capacity is 3.60 MJ/(m³ K). In displacements as large as classical thermal motion's, the cubic forces are 23% of the harmonic ones. The strongest bonds set that figure, which says little of a loosely held atom. Over all the modes, most of which carry little heat, the phonons' widths are on average 9.7% of their frequencies. Four-phonon collisions make 31% of the scattering of those that carry the heat.", "Half of the heat is carried by phonons below 60 cm⁻¹, and nine tenths below 350, in a spectrum that reaches 814 and whose widest gap runs from 749 to 801. Half is carried by free paths of over 3.3 nm, in modes that hold 0.66% of the heat capacity. Half is carried by phonons that are faster than 2.5 km/s, and half by those that live longer than 1.3 ps. These medians follow whichever modes still carry the heat, so more scattering can raise them.", "By frequency, in steps of 50 cm⁻¹ from zero, the shares of the heat are 36, 29, 9, 6, 3, 3, 3, 3, 2 and 2%, with 4% above 500. By branch, counted from the lowest at each wavevector, the first 6 carry 20, 27, 11, 4, 3 and 2%, and the other 54 together 33%.", "These are the 8 modes with the largest shares of the heat on this mesh of 315 wavevectors, each with its number of equivalent wavevectors, its frequency, speed and lifetime, and their joint share: branch 2 at q = (0, 0, 1/5), ×2, 32 cm⁻¹, 3.5 km/s, 17 ps, 6.2%; branch 3 at q = (0, 0, 1/5), ×2, 54 cm⁻¹, 5.8 km/s, 3.4 ps, 3.5%; branch 2 at q = (1/9, 0, −1/45), ×2, 26 cm⁻¹, 3.2 km/s, 9.0 ps, 2.6%; branch 3 at q = (1/9, 0, −1/45), ×2, 50 cm⁻¹, 5.5 km/s, 2.6 ps, 2.2%; branch 2 at q = (0, 1/7, 0), ×2, 31 cm⁻¹, 3.3 km/s, 5.8 ps, 2.2%; branch 3 at q = (0, 1/7, 0), ×2, 60 cm⁻¹, 5.5 km/s, 2.0 ps, 2.2%; branch 1 at q = (0, 1/7, 1/5), ×4, 41 cm⁻¹, 2.9 km/s, 4.7 ps, 2.1%; branch 2 at q = (1/9, 0, −2/9), ×2, 31 cm⁻¹, 3.2 km/s, 6.3 ps, 2.0%. The modes nearest Γ also stand for the longer waves that the mesh misses, so their shares, and those of the lowest frequencies, depend on the mesh. The four-phonon rates are sampled at random, so the lifetime and share of a mode that is scattered mostly that way can be far off.", "It would be 26% higher without four-phonon scattering, the same with one isotope of each element, and the same by relaxation times. Tunnelling between modes gives 56% of it, or 0.89 W/(m K), which is left out of the shares of the heat above. Our own correction for the longest sound waves, which phono3py's mesh samples poorly, gives 7% of the conductivity. In grains of 100 nm, whose walls scatter every phonon, it is 1.53 W/(m K), or 96% as much. That includes 0.89 W/(m K) of tunnelling, which was calculated again with the walls' scattering added to the modes' widths. Of the heat in those grains, tunnelling aside, half is carried below 69 cm⁻¹ and nine tenths below 368, and the lowest three branches carry 54%. With tunnelling, the conductivity within such a grain is 1.49 W/(m K) along a, 1.46 along b and 1.63 along c. Tunnelling isn't calculated again for the mean values without four-phonon scattering and with one isotope of each element, but is held at 0.89 W/(m K).", "By the fitted force constants, the lowest optical mode at Γ is 50 cm⁻¹, with 43% of its kinetic energy on O (21% on O2 and 21% on O3), 34% on W and 21% on Mn; and the lowest mode of the waves that double the cell, at q = (1/2, 1/2, 1/2), is 52 cm⁻¹, with 49% of its kinetic energy on Mn, 32% on W and 18% on O. A mode can be low because its atoms are heavy, so these shares needn't show which atom is held most loosely.", "At 600 K its phonons are strongly damped. Heat then also shifts their frequencies, which is left out, and can change the value by a third or more.", "A separate calculation of its harmonic spectrum, by frozen waves, found no imaginary mode at its own wavevectors."]}, "run_times": {"this_property": ["Drawing of randomly displaced supercells: 2 s on 4 vCPUs (Intel Xeon).", "r²SCAN+U single point, 74 runs (spin-polarised): from 13 s (60 atoms, 6 k-points) to 87 s (100 atoms, 2×2×2 k-mesh) on 16 vCPUs, summing to 40 min.", "PBEsol+U single point (20 atoms, 48 k-points, spin-polarised): 21 s on 4 vCPUs (Intel Xeon).", "PBEsol+U single point (20 atoms, 200 k-points, spin-polarised): 31 s on 16 vCPUs (Intel Xeon).", "PBEsol+U relaxation (20 atoms, 48 k-points, spin-polarised, 5 steps): 16 s on 16 vCPUs (Intel Xeon).", "PBEsol+U single point with band energies, 3 runs (20 atoms, 200 k-points, spin-polarised): from 31 s (bands at 60 k-points) to 41 s (bands at 104 k-points) on 16 vCPUs (Intel Xeon), summing to 1.9 min.", "PBEsol+U DFPT permittivity and Born charges with their ground state (20 atoms, 72 k-points, further k-points of its own for the field's response, spin-polarised): 89 s on 16 vCPUs (AMD EPYC).", "phono3py and FourPhonon, phonon Boltzmann transport with three-phonon scattering and randomly sampled four-phonon processes, after a fit of force constants to given forces (20 atoms, 315 three-phonon q-points): 7.5 min on 16 vCPUs (Intel Xeon).", "Together these used 14 vCPU-hours."]}}